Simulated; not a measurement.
{"formula": "NiPt", "space_group": "Cmmm", "property": "band gap", "method": {"name": "HSE06, without phonons or spin–orbit coupling", "program": "dft", "known_error": "In our tests HSE06 closed several narrow gaps, of up to 0.3 eV, and an optical one of 0.75 eV. A zero can also be false where the real crystal has a lower symmetry."}, "notes": ["The remaining notes are on the crystal's structure and ground state.", "r²SCAN can give a metal moments that are too large, or that the real one lacks, and can choose the wrong order."], "caution": "The crystal's structure or ground state is in some doubt; see the notes after the results.", "structure": {"cell": {"a": 7.452, "b": 10.582, "c": 2.696}, "sites": [["Ni", "4g", 0.2367, 0, 0], ["Ni", "4j", 0, 0.116, 0.5], ["Pt", "4e", 0.25, 0.25, 0], ["Pt", "4j", 0, 0.3771, 0.5]], "relaxed_in": "r²SCAN", "starting_structure": "a calculated one from the Alexandria database"}, "values": {"band_gap_eV": 0.0}, "measured": ["Measured on Pt0.5Ni0.5 (alloy, disordered fcc, Fm-3m): band gap 0 eV (a metal, no gap)."], "ground_state": {"method": "r²SCAN", "program": "dft", "energy_above_hull_meV_per_atom": 105, "band_gap_eV": 0.0, "band_gap_with_spin_orbit_eV": 0.0, "magnetic_order": "ferromagnetic"}, "notes_on_the_results": {"notes": ["Neither spin has a gap at the Fermi level in HSE06.", "The remaining notes are on the crystal's structure and ground state.", "The crystal lies 105 meV per atom above another structure of this formula, one from the Materials Project in space group P4/mmm."]}, "run_times": {"this_property": ["HSE06 single point with band energies (8 atoms, 150 k-points, bands at 14 k-points, spin-polarised): 2.1 min on 16 vCPUs (Intel Xeon).", "HSE06 single point (8 atoms, 150 k-points, spin-polarised): 53 s on 16 vCPUs (Intel Xeon).", "Together these used 48 vCPU-minutes."]}}